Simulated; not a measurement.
{"formula": "Mg14FeCrO16", "space_group": "Pmmm", "property": "orbital make-up of the electronic states", "method": {"name": "r²SCAN+U (U = 2.5 eV on Fe and 1 eV on Cr), with Löwdin's projections of the states", "program": "our DFT code", "known_error": "In our tests on eleven compounds of Cr to Ni, VASP's U, which acts on other orbitals than our DFT code's, gave the d states 1 to 9 points more of the valence edge, in one made the lowest empty state another band's, and moved the d states' centre up by up to 0.4 eV and the anion's p down by up to 0.6 in the five where those were compared, while another choice of orbitals often changes a share by 10 to 60% of itself."}, "notes": ["Our DFT code projects the states on free atoms' orbitals, made orthogonal by Löwdin's method, and our own script averages over energy, so counts and shares are approximate.", "A shell's centre is the mean energy of the middle 80% of its filled states, over all its element's atoms, and its marks are the means around their 10% and 90% points. Its count includes its share of the bonds, so a formally empty shell has one too.", "What a shell has below the lowest energy that is counted, as in the 2s bands of N, O and F, is left out, so its count can be short.", "Energies are from the valence-band top, and states are counted down to −12 eV. A shell may have gaps between its marks, so its centre is a mean and needn't be a level. Weight in a distant band can pull a mark far out, and the centre too.", "The U lowers the filled states of the shell that it acts on and raises the empty ones, so these figures depend on its size.", "The shares of the highest filled and the lowest empty state are means over any states that are degenerate with them. Those within 0.3 eV can differ, since a flatter band nearby can outweigh that state.", "The rest of the states lies in shells that aren't named, such as most elements' outer s, or in no orbital, as between the atoms. Most metals' empty p shells aren't projected on, so their neighbours' counts and shares take in part of that weight.", "The remaining notes are on the crystal's structure and ground state.", "In our tests on oxides, the gap in r²SCAN with a U missed measured ones by 0.5 eV on average, and was about as often too wide as too narrow.", "r²SCAN+U can choose the wrong magnetic order, or give one to a crystal that really has none."], "caution": "The crystal's structure or ground state is in some doubt; see the notes after the results.", "structure": {"cell": {"a": 4.196, "b": 8.417, "c": 8.572}, "sites": [["Mg", "1a", 0, 0, 0], ["Mg", "1e", 0, 0.5, 0], ["Mg", "2o", 0.5, 0.2503, 0], ["Mg", "2p", 0.5, 0.2521, 0.5], ["Mg", "2s", 0.5, 0, 0.2469], ["Mg", "2t", 0.5, 0.5, 0.2457], ["Mg", "4u", 0, 0.2511, 0.2476], ["Fe", "1c", 0, 0, 0.5], ["Cr", "1g", 0, 0.5, 0.5], ["O", "1b", 0.5, 0, 0], ["O", "1d", 0.5, 0, 0.5], ["O", "1f", 0.5, 0.5, 0], ["O", "1h", 0.5, 0.5, 0.5], ["O", "2m", 0, 0.2474, 0], ["O", "2n", 0, 0.2562, 0.5], ["O", "2q", 0, 0, 0.2452], ["O", "2r", 0, 0.5, 0.2346], ["O", "4v", 0.5, 0.2495, 0.2515]], "relaxed_in": "r²SCAN+U (U = 2.5 eV on Fe and 1 eV on Cr)", "starting_structure": "a calculated one from the Materials Project"}, "values": {"filled_shells": {"Fe 3d": {"electrons_per_atom": 6.2, "centre_eV": -5.45, "lower_mark_eV": -8.2, "upper_mark_eV": -2.3}, "Cr 3d": {"electrons_per_atom": 4.5, "centre_eV": -2.68, "lower_mark_eV": -7.0, "upper_mark_eV": -0.2}, "O 2p": {"electrons_per_atom": 5.5, "centre_eV": -5.76, "lower_mark_eV": -7.7, "upper_mark_eV": -4.4}}, "shares_within_0.3_eV_of_the_valence_band_top_percent": {"Cr 3d": 72, "O 2p": 21, "the rest": 7}, "shares_within_0.3_eV_of_the_conduction_band_bottom_percent": {"Fe 3d": 82, "Cr 3d": 8, "O 2p": 5, "the rest": 4}, "shares_of_the_highest_filled_state_percent": {"Cr 3d": 71, "O 2p": 23, "the rest": 7}, "shares_of_the_lowest_empty_state_percent": {"Fe 3d": 90, "O 2p": 4, "Cr 3d": 3, "the rest": 3}}, "ground_state": {"method": "r²SCAN+U", "program": "our DFT code", "energy_above_hull_meV_per_atom": 58, "magnetic_order": "antiferromagnetic"}, "notes_on_the_results": {"notes": ["The remaining notes are on the crystal's structure and ground state.", "The lowest calculated mixture of competing phases rests on the fitted energy of Fe, with which that metal's compounds are usually off by 0.1 eV for each of its atoms, and seldom by over 0.3. Alloys and other metal-rich compounds of Fe are left out in r²SCAN+U, and one of them might lower the mixture.", "The electrons with a U may settle in several states, and this is the lowest that a search found in this cell."]}, "run_times": {"this_property": ["Our DFT code, r²SCAN+U single point with density of states (64 atoms, 48 k-points, 448-point k-mesh for the density of states, spin-polarised): 3.9 min on 16 vCPUs (AMD EPYC)."]}}